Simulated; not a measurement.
{"material": "rutile TiO₂ with 2 Al for Ti and 2 Sb for Ti in 8 formula units, in the lowest arrangement found, stress-free", "wanted": "its energy against competing phases", "series": ["rutile TiO₂ with 2 Al for Ti in 8 formula units, made neutral, in the lowest arrangement found, stress-free: what makes it neutral changes", "rutile TiO₂ with 2 Al for Ti and 2 M for Ti in 8 formula units, in the lowest arrangement found, stress-free: M changes", "rutile TiO₂ with n times 1 Al for Ti and 1 Sb for Ti, in the lowest arrangement found, stress-free: the share changes", "rutile TiO₂ with 2 M for Ti and 2 Sb for Ti in 8 formula units, in the lowest arrangement found, stress-free: M changes"], "method": "Plane-wave PAW DFT in VASP 6.6.1 (a patched build, r10), at 0 K and without spin, in a neutral periodic cell, Ti₄Al₂Sb₂O₁₆. It has a cutoff of 600 eV, mostly the GW potentials, a correction for Pulay stress, and 16 k-points, moved a quarter of a step off Γ. The learned potential PET-MAD relaxed all 30 distinct arrangements of the added and missing atoms. It then searched for distortions from 204 shaken starts, and PBEsol relaxed its lowest minimum. The arrangements had two searches, of which the second and longer favoured symmetric ones, and replaced the first only if PBEsol put it 3 meV per formula unit lower. As the cell repeats, its added Al and Sb atoms form an endless network of sites under 4.7 Å apart. Each functional relaxed the atoms and the lattice itself, and went on downhill wherever a vibration at Γ was unstable, alone or with a strain, whose stiffness was taken from the learned potential. So only distortions with this cell's period were tried. Each other phase has its own search and relaxations, in a cell and on a k-mesh of its own. The α-PbO₂-type and brookite cells had no test of their vibrations in DFT. HSE06's energies are for the r²SCAN+rVV10 structures, as PBEsol's on a fine k-mesh plus the hybrid's change from it on a coarse one.", "definitions": "A formula unit is that of the undoped host, TiO₂, with its share of any added or missing atoms. Energies have no zero-point or thermal part, and no surfaces. A cell's framework is the bonds of the cations on Ti's sites, up to 1.3 times each one's mean length. The cell counts as its phase while it keeps most of the ideal framework's bonds, gains few others, and keeps roughly its shape, so it may be tilted, distorted, or rebuilt around a dopant. Coordinations are Hoppe's effective ones.", "known_errors": ["Against measurements, where the first method is judged by marks that were set beforehand.", "The enthalpy from undoped rutile to anatase, brookite and α-PbO₂-type TiO₂, in r²SCAN+rVV10, PBEsol, the LDA and HSE06: 3 changes are off by 169%, 287%, 240% and 305% of their mean size (mark 50%); the sign is right in 0, 0, 0 and 0 of 3 (mark 100%). That misses.", "Every method here puts undoped anatase, brookite and α-PbO₂-type TiO₂ below rutile, though all three are measured to lie above it.", "In four cases, finer k-meshes moved these energies by up to 1.5 meV per formula unit (6% of that difference), and HSE06's by up to 4 meV (1% of that one).", "A doped cell is one arrangement, and not an average over them. So the arrangement, and the cell's shape, can decide the sign of a change, and of a trend with the share.", "The learned potential slightly favours polar forms. Of the first 135 cells that were searched again from another seed, two ended lower, by 1 and 4 meV per formula unit. "], "the anatase phase's energy over the rutile one's, in meV per formula unit": {"r²SCAN+rVV10": 143.3, "PBEsol": 81.6, "LDA": 116.9, "HSE06": 61.6, "methods_agree_on_the_sign": "yes"}, "the α-PbO₂-type phase's energy over the rutile one's, in meV per formula unit": {"r²SCAN+rVV10": 36.1, "PBEsol": 37.8, "LDA": 29.5, "HSE06": 57.2, "methods_agree_on_the_sign": "yes"}, "the brookite phase's energy over the rutile one's, in meV per formula unit": {"r²SCAN+rVV10": 93.8, "PBEsol": 69.3, "LDA": 81.5, "HSE06": 69.8, "methods_agree_on_the_sign": "yes"}, "changes": {"from": "rutile TiO₂, stress-free", "the anatase phase's energy over the rutile one's, in meV per formula unit": {"r²SCAN+rVV10": 147.6, "PBEsol": 144.4, "LDA": 151.5, "HSE06": 152.9, "methods_agree_on_the_sign": "yes"}, "the α-PbO₂-type phase's energy over the rutile one's, in meV per formula unit": {"r²SCAN+rVV10": 62.7, "PBEsol": 60.2, "LDA": 58.0, "HSE06": 63.4, "methods_agree_on_the_sign": "yes"}, "the brookite phase's energy over the rutile one's, in meV per formula unit": {"r²SCAN+rVV10": 109.5, "PBEsol": 110.6, "LDA": 112.9, "HSE06": 110.6, "methods_agree_on_the_sign": "yes"}}, "each_phase_in_r²SCAN+rVV10": {"rutile": {"space_group": "Cmmm", "a_b_c_A": [4.567, 4.567, 2.959], "volume_per_formula_unit_A3": 30.85, "mean_bond_A_and_coordination": {"Ti": [1.951, 5.9], "Al": [1.918, 6.0], "Sb": [1.979, 6.0]}, "framework's_bonds": {"ideal": 48, "lost": 0, "new": 0}, "largest_shift_from_an_ideal_site_A": 0.07, "HSE06_gap_eV": 3.28}, "anatase": {"space_group": "C2/m", "a_b_c_A": [3.788, 3.751, 9.584], "volume_per_formula_unit_A3": 34.04, "mean_bond_A_and_coordination": {"Ti": [1.947, 5.9], "Al": [1.903, 5.9], "Sb": [1.972, 6.0]}, "framework's_bonds": {"ideal": 48, "lost": 0, "new": 0}, "largest_shift_from_an_ideal_site_A": 0.07, "HSE06_gap_eV": 3.81}, "α-PbO₂-type": {"space_group": "C2/c", "a_b_c_A": [4.492, 5.475, 4.918], "volume_per_formula_unit_A3": 30.24, "mean_bond_A_and_coordination": {"Al": [1.912, 5.9], "Ti": [1.95, 5.8], "Sb": [1.983, 6.0]}, "framework's_bonds": {"ideal": 48, "lost": 0, "new": 0}, "largest_shift_from_an_ideal_site_A": 0.13, "HSE06_gap_eV": 4.18}, "brookite": {"space_group": "P-1", "a_b_c_A": [9.097, 5.433, 5.151], "volume_per_formula_unit_A3": 31.83, "mean_bond_A_and_coordination": {"Ti": [1.948, 5.9], "Sb": [1.977, 6.0], "Al": [1.906, 5.9]}, "framework's_bonds": {"ideal": 48, "lost": 0, "new": 0}, "largest_shift_from_an_ideal_site_A": 0.12, "HSE06_gap_eV": 4.15}}, "run_times": ["a search with the learned potential PET-MAD, 4 runs (24 atoms): 69 to 96 s each on 16 vCPUs (AMD EPYC, Intel Xeon).", "a search with the learned potential PET-MAD, 4 runs (24 atoms): 96 to 171 s each on 32 vCPUs (AMD EPYC, Intel Xeon).", "PBEsol relaxation in VASP, 20 runs (24 atoms): 42 to 287 s each on 16 vCPUs (AMD EPYC, Intel Xeon).", "PBEsol forces on displaced atoms in VASP, 4 runs (24 atoms): 498 to 1,275 s each on 16 vCPUs (AMD EPYC, Intel Xeon).", "r²SCAN+rVV10 relaxation in VASP, 4 runs (24 atoms): 243 to 1,143 s each on 16 vCPUs (AMD EPYC, Intel Xeon).", "PBEsol permittivity and Born charges by perturbation theory in VASP, 3 runs (24 atoms): 986 to 1,755 s each on 16 vCPUs (AMD EPYC, Intel Xeon).", "r²SCAN+rVV10 forces on displaced atoms in VASP, 5 runs (24 atoms): 415 to 960 s each on 16 vCPUs (AMD EPYC).", "r²SCAN+rVV10 relaxation under constant forces in VASP (24 atoms): 826 s on 16 vCPUs (Intel Xeon).", "r²SCAN+rVV10 levels on a fine mesh in VASP (24 atoms): 389 s on 16 vCPUs (AMD EPYC).", "PBEsol relaxation under constant forces in VASP (24 atoms): 278 s on 16 vCPUs (AMD EPYC).", "PBEsol levels on a fine mesh in VASP, 5 runs (24 atoms): 146 to 344 s each on 16 vCPUs (AMD EPYC, Intel Xeon).", "LDA relaxation in VASP, 4 runs (24 atoms): 64 to 248 s each on 16 vCPUs (AMD EPYC).", "LDA forces on displaced atoms in VASP, 2 runs (24 atoms): 356 to 648 s each on 16 vCPUs (AMD EPYC, Intel Xeon).", "LDA permittivity and Born charges by perturbation theory in VASP (24 atoms): 1,420 s on 16 vCPUs (AMD EPYC).", "LDA relaxation under constant forces in VASP (24 atoms): 238 s on 16 vCPUs (AMD EPYC).", "LDA levels on a fine mesh in VASP (24 atoms): 210 s on 16 vCPUs (AMD EPYC).", "HSE06 single point in VASP, 4 runs (24 atoms): 398 to 606 s each on 32 vCPUs (AMD EPYC, Intel Xeon).", "dielectric-dependent hybrid single point in VASP (24 atoms): 538 s on 32 vCPUs (AMD EPYC)."]}